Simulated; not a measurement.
{"formula": "NbIr6Al5", "space_group": "Immm", "property": "orbital make-up of the electronic states", "method": {"name": "r²SCAN, with Löwdin's projections of the states", "program": "our DFT code", "known_error": "In our tests on 61 crystals, our DFT code and VASP agreed within 0.05 eV on a centre and 1 point on a share nine times in ten, but another choice of orbitals often changes a share by 10 to 60% of itself, and typically moves a centre by 0.1 eV, or by 0.3 for an early metal's d and 0.7 for a metal's p."}, "notes": ["Our DFT code projects the states on free atoms' orbitals, made orthogonal by Löwdin's method, and our own script averages over energy, so counts and shares are approximate.", "A shell's centre is the mean energy of the middle 80% of its filled states, over all its element's atoms, and its marks are the means around their 10% and 90% points. Its count includes its share of the bonds, so a formally empty shell has one too.", "Energies are from the Fermi level, and states are counted down to −12 eV, or −17 for Nb 4d and Al 3p. A shell may have gaps between its marks, so its centre is a mean and needn't be a level. Weight in a distant band can pull a mark far out, and the centre too.", "Densities of states are of both spins, and are converged to about 5%, except beside narrow peaks and in dips. Those at the Fermi level are averaged over about 0.1 eV, so beside a steep edge they take in its tail.", "The rest of the states lies in shells that aren't named, such as most elements' outer s, or in no orbital, as between the atoms. Most metals' empty p shells aren't projected on, so their neighbours' counts and shares take in part of that weight.", "These states are calculated without spin–orbit coupling, which would split Ir 5d."], "values": {"filled_shells": {"Nb 4d": {"electrons_per_atom": 4.0, "centre_eV": -4.41, "lower_mark_eV": -6.9, "upper_mark_eV": -1.4}, "Ir 5d": {"electrons_per_atom": 8.1, "centre_eV": -3.71, "lower_mark_eV": -6.3, "upper_mark_eV": -1.6}, "Al 3p": {"electrons_per_atom": 2.2, "centre_eV": -5.11, "lower_mark_eV": -8.8, "upper_mark_eV": -1.7}}, "states_at_the_fermi_level_per_eV_per_atom": 0.24, "mean_states_per_eV_per_atom_in_ranges_from_the_fermi_level": {"−1.5 to 0 eV": 0.32, "−0.3 to 0 eV": 0.23, "0 to 0.3 eV": 0.27, "0 to 1.5 eV": 0.51}, "shares_at_the_fermi_level_percent": {"Ir 5d": 51, "Al 3p": 17, "Nb 4d": 15, "the rest": 17}, "states_at_the_fermi_level_per_eV_per_atom_of_its_element": {"Nb 4d": 0.42, "Ir 5d": 0.24, "Al 3p": 0.097}}, "structure": {"cell": {"a": 4.128, "b": 6.603, "c": 12.385}, "sites": [["Nb", "2a", 0, 0, 0], ["Ir", "4h", 0, 0.239, 0.5], ["Ir", "8l", 0, 0.2545, 0.1674], ["Al", "2d", 0.5, 0, 0.5], ["Al", "4i", 0, 0, 0.3317], ["Al", "4j", 0.5, 0, 0.1677]], "relaxed_in": "r²SCAN", "starting_structure": "a calculated one from the Alexandria database"}, "ground_state": {"method": "r²SCAN", "program": "our DFT code", "energy_above_hull_meV_per_atom": 93, "magnetic_order": "none"}, "notes_on_the_results": {"notes": ["Within 1.5 eV of the Fermi level the density of states, per eV and atom and averaged over about 0.1 eV, is highest (0.71) at the upper end of that range. Within 1.5 eV of the Fermi level it is lowest (0.23) at −0.15 eV."]}, "run_times": {"this_property": ["Our DFT code, r²SCAN single point with density of states (12 atoms, 9×9×9 k-mesh, 17×17×17 k-mesh for the density of states): 93 s on 16 vCPUs (Intel Xeon)."]}}